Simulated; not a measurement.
{"property": "XPS core-level shifts at a defect", "host": "monoclinic HfO₂", "formula": "HfO2", "space_group": "P2_1/c", "defect": "C on a site of O next to Ti on a site of Hf", "symbol": "C_O–Ti_Hf(-2)", "charge": -2, "series": ["Core-level shifts of C in monoclinic HfO₂", "Core-level shifts of Ti in monoclinic HfO₂", "Core-level shifts of the host's atoms around a guest on a site of O next to Ti on a site of Hf in monoclinic HfO₂"], "method": "Every value is calculated by DFT, and not measured, in the plane-wave PAW program VASP 6.6.1. The cell has 144 sites, on a lattice from r²SCAN in our DFT code, with one mean-value k-point, a cutoff of 410 eV and the PAW files C, Hf_sv_GW, O and Ti_sv. The start is the lowest state of this charge in an earlier search of many sites, shapes and spins, in r²SCAN and HSE06. Its relaxation is in the meta-GGA r²SCAN, as a closed shell. That state's bonds, charges and core levels are used to choose at most three atoms, within 5.5 Å of the defect. On that structure, r²SCAN, the screened hybrid HSE06 and the GGA PBEsol give each one's binding energy as the difference of two total energies (ΔSCF), without and with a whole core hole. Its electron leaves the cell, the valence electrons relax, and the atoms and the other core electrons are held. The hole has no spin, and there is no spin–orbit coupling. Such an energy holds a constant of the PAW file, so only its shift is given, from a reference in the same supercell. Our own code aligns each cell with the perfect one by its far atoms' core levels, and takes out the potential of a charged defect's images, as Kumagai and Oba's point charges (Phys. Rev. B 89, 195205) in the crystal's calculated static permittivity. Bader charges are from critic2, with the smooth valence density summed in the whole density's basins, so they can differ from all-electron ones. The warm-ups start from neutral atoms' density, which in a charged cell draws a harmless warning from VASP's mixer (BRMIX).", "definitions": "A positive shift is to a higher binding energy. It's that between two peaks of one sample, with one Fermi level, in the limit of few defects. A defect that moves the Fermi level also moves all the peaks together, which isn't counted. A charged defect's own potential is counted, with no screening by free carriers or by a nearby defect of the other sign. The initial-state part is from the Kohn–Sham core level in the ground state, and the screening part is the rest, which is negative where the electrons screen the hole better than at the reference. The final state is the one that an SCF with a closed shell reached, and there are no satellites, widths or intensities. Few atoms lie beside a dilute defect, so a shift doesn't show that its peak could be seen. A small v is a vacancy.", "lab_check": "This method missed its lab check, whose mark was a mean miss of 25%. On 36 shifts of a host's atom with one or two known bonds changed, r²SCAN's mean miss was 0.63 eV, or 56% of the measured shifts' mean size (59% in HSE06 and 52% in PBEsol). Of the 34 that were measured at 0.3 eV or more, it gave 33 the right sign and 1 almost no shift, but it gave the smaller shift of Si–H in silicon the wrong sign. All are lines of O, C, Si, Ge or As, so no metal's line was checked, and none was measured at a lone defect in a bulk crystal. They are of the same bond at a surface, at an interface or in a film, where its strain, screening and charge differ. Our shift was too large in 13 of the 14 where our defect was charged (mostly O–H), and too small in 15 of the 22 where it was neutral. On 6 shifts between two forms of a guest, mostly in heavily doped or implanted samples, r²SCAN's mean miss was 2.55 eV (89%), with every sign right. Most of that miss is from two shifts in SiO₂ between forms of opposite charge, which it made about 2.5 times too large.", "known_error": "In our tests in r²SCAN, a cell about twice as large moved 35 shifts at 16 charged defects by a mean 0.02 eV (1.5% of their mean size) and at most 0.08, and 12 shifts at 6 neutral ones by a mean 0.04 eV (6%) and at most 0.15, at a deep defect in silicon. A cutoff of 600 eV with harder PAW files for the light elements moved 20 shifts by a mean 0.01 eV (0.7%). Like atoms' core levels in the perfect cells differ by up to 0.04 eV, and mostly by under 0.01, so a shift of under 0.1 eV means little. Searching 61 defects again, with three times the random moves, found a lower state at 7 of their 183 stable charges (4%).", "notes": ["In our tests on a few gas molecules, this PAW file for Hf, with its frozen core, made Hf 4f shifts from the HfO₂ molecule's line about 0.3 eV (19%) larger than all-electron ΔSCF's in PySCF."], "lines": [{"line": "C 1s", "atom": "C1", "which": "the defect's own C", "neighbours_in_r²SCAN": "1 Ti at 1.91 Å and 3 Hf at 2.17 to 2.21 Å", "Bader_charge_in_r²SCAN_e": -1.68, "against": "the line of C_i(+4) in the same crystal", "shift_eV": {"r²SCAN": -11.89, "HSE06": -11.99, "PBEsol": -11.17}, "agreement_between_methods": "The three methods agree on the sign. They span 0.82 eV, or 7% of their mean size.", "parts_in_r²SCAN_eV": {"initial_state": -10.33, "screening": -1.56}, "alignment_and_images_included_in_r²SCAN_eV": -1.17, "reference_sites_in_r²SCAN": [{"neighbours": "4 O at 1.39 to 1.43 Å and 4 Hf at 2.61 to 2.81 Å", "Bader_charge_e": 2.1}]}, {"line": "Ti 2p", "atom": "Ti2", "which": "the defect's own Ti", "neighbours_in_r²SCAN": "1 C at 1.91 Å and 6 O at 2.00 to 2.44 Å", "Bader_charge_in_r²SCAN_e": 2.09, "against": "the line of Ti_Hf(0) in the same crystal", "shift_eV": {"r²SCAN": -2.41, "HSE06": -2.72, "PBEsol": -2.24}, "agreement_between_methods": "The three methods agree on the sign. They span 0.48 eV, or 20% of their mean size.", "parts_in_r²SCAN_eV": {"initial_state": -2.17, "screening": -0.24}, "alignment_and_images_included_in_r²SCAN_eV": -0.36, "reference_sites_in_r²SCAN": [{"neighbours": "7 O at 1.89 to 2.31 Å", "Bader_charge_e": 2.32}]}, {"line": "Hf 4f", "atom": "Hf5", "which": "the Hf whose bonds the defect changes most, or one of several such, which is on or near a site of its own, 2.2 Å from the nearest part of the defect", "neighbours_in_r²SCAN": "6 O at 2.06 to 2.27 Å and 1 C at 2.17 Å", "Bader_charge_in_r²SCAN_e": 2.52, "against": "the line of Hf in the perfect crystal", "shift_eV": {"r²SCAN": -1.23, "HSE06": -1.27, "PBEsol": -1.14}, "agreement_between_methods": "The three methods agree on the sign. They span 0.13 eV, or 11% of their mean size.", "parts_in_r²SCAN_eV": {"initial_state": -0.92, "screening": -0.31}, "alignment_and_images_included_in_r²SCAN_eV": -0.39, "reference_sites_in_r²SCAN": [{"neighbours": "7 O at 2.04 to 2.25 Å", "Bader_charge_e": 2.65}]}], "structure_in_r²SCAN": {"shape": "One C lies on a 4-fold site of O, with 1 Ti at 1.91 Å, 3 Hf at 2.17 to 2.21 Å and 4 O at 2.67 to 2.75 Å. One Ti lies on a 7-fold site of Hf, with 1 C at 1.91 Å and 6 O at 2.00 to 2.44 Å. Those two atoms are 1.91 Å apart. The site of O that holds C is of kind 1 of 2, which has 4 Hf at 2.14 to 2.25 Å in the perfect crystal.", "largest_force_eV_per_Å": 0.03, "triplet_above_the_closed_shell_at_this_structure_and_k_point_eV": 2.46, "nearest_and_most_shifted_atoms": {"columns": "atom, x, y and z (Å from the defect's middle), Bader charge (e), and initial-state shift (eV; C 1s, Hf 4f, O 1s and Ti 2p) from its own site in the perfect crystal, or for one of the defect's own atoms from its reference", "rows": ["C1 -0.281 -0.633 -0.656 -1.68 -10.33", "Ti2 0.282 0.633 0.656 +2.09 -2.17", "O3 1.991 -0.346 1.002 -1.26 -0.41", "O4 1.422 2.166 -0.013 -1.28 -0.46", "Hf5 -1.864 -1.790 0.274 +2.52 -0.92", "O6 -1.274 1.810 1.665 -1.35 -0.58", "Hf7 -1.455 0.306 -2.282 +2.53 -0.91", "Hf8 0.674 -2.224 -1.865 +2.55 -0.73", "O9 -0.803 -0.818 1.974 -1.33 -0.51", "O10 1.034 1.375 2.665 -1.28 -0.65", "O11 -0.952 1.929 -1.002 -1.32 -0.79", "O12 -2.726 -1.168 -1.607 -1.29 -0.53", "O13 0.086 -0.823 -3.377 -1.35 -0.43", "O14 -0.859 -3.443 -0.907 -1.36 -0.43", "O15 2.485 -1.244 -1.645 -1.29 -0.37", "O16 1.504 -2.994 -0.012 -1.29 -0.43"]}, "references": {"C_i(+4)": "One C lies between the sites, with 4 O at 1.39 to 1.43 Å and 4 Hf at 2.61 to 2.81 Å. Of the host's other atoms, these have drawn apart: Hf–O from 2.14 to 2.90 Å, O–Hf from 2.16 to 2.97 Å and Hf–O from 2.14 to 2.81 Å.", "Ti_Hf(0)": "One Ti lies on a 7-fold site of Hf, with 7 O at 1.89 to 2.31 Å."}, "primitive_cell_Å": ["5.1136 0.0000 -0.0068", "0.0000 5.1816 0.0000", "-0.8647 0.0000 5.2237"], "supercell_matrix": [[-1, 2, -1], [1, 2, 1], [2, -1, -1]], "nearest_image_Å": 12.4}, "run_times": ["r²SCAN relaxation in VASP, with core levels and a triplet's single point, 3 runs (144 to 145 atoms): 564 to 976 s each on 16 vCPUs (AMD EPYC).", "r²SCAN relaxation of the perfect cell in VASP, with core levels and Bader charges (144 atoms): 341 s on 16 vCPUs (AMD EPYC).", "r²SCAN single point in VASP, and its Bader charges in critic2, 4 runs (144 to 145 atoms): 246 to 400 s each on 16 vCPUs (AMD EPYC).", "r²SCAN single points without a core hole and with each, in VASP, from a semilocal warm-up, 5 runs (144 to 145 atoms): 415 to 1,940 s each on 16 vCPUs (AMD EPYC).", "HSE06 single point without a core hole, in VASP, from a semilocal warm-up, 4 runs (144 to 145 atoms): 1,096 to 2,131 s each on 16 vCPUs (AMD EPYC, Intel Xeon).", "HSE06 single point with a core hole, in VASP, from a semilocal warm-up, 8 runs (144 to 145 atoms): 1,149 to 13,012 s each on 16 vCPUs (AMD EPYC, Intel Xeon).", "PBEsol single points without a core hole and with each, in VASP, from a semilocal warm-up, 5 runs (144 to 145 atoms): 272 to 947 s each on 16 vCPUs (AMD EPYC).", "PBEsol single point without a core hole, in VASP, from a semilocal warm-up (144 atoms): 222 s on 16 vCPUs (AMD EPYC)."]}